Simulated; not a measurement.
{"formula": "SrCaMnGaO5", "space_group": "C2", "property": "spontaneous polarisation and its reversal", "method": {"name": "r²SCAN+U (U = 1.7 eV on Mn), by the Berry phase along a path from a relaxed non-polar structure, at 0 K", "program": "The DFT code, with our own scripts for that structure, the path, the branch and the barrier", "known_error": "In our tests on 22 ferroelectric phases, the polarisation at 0 K was typically 28% from the one measured at finite temperature and usually too high, by half or more in all five with barriers under 5 meV per atom. At worst it was 6.6 times the measured one in SrBi₂Ta₂O₉ and 3.5 times in Sn₂P₂S₆, or 1.9 and 2.3 times other published values, which we took up only after seeing those misses. No measurement tests the barrier or the field."}, "notes": ["The polarisation is the change from the reference, a non-polar structure halfway to the reversed crystal, on the one branch that the Berry phase follows over 6 points of a path from there to the crystal, which are interpolated and not relaxed. It is the charge that this route carries, and one that moves other atoms, or turns whole molecules, can give another size or the opposite sign.", "The shifts of the crystal's sites run from the reference to the crystal, and are measured from the mean of the O atoms.", "The reference is the top of the path. Another route could be easier.", "References were sought only in the crystal's primitive cell. An antipolar order that needs a larger cell wasn't tried, and could lie far lower, even below the crystal.", "The remaining notes are on the crystal's structure and ground state.", "In our tests on oxides, the gap in r²SCAN with a U missed measured ones by 0.5 eV on average, and was about as often too wide as too narrow.", "r²SCAN+U can choose the wrong magnetic order, or give one to a crystal that really has none."], "caution": "Some of these results are doubtful; see the notes after them.", "structure": {"cell": {"a": 16.668, "b": 5.318, "c": 5.486, "beta": 108.98}, "sites": [["Sr", "4c", 0.1153, 0, 0.0989], ["Ca", "4c", 0.1075, 0.5091, 0.6303], ["Mn", "2a", 0, 0.497, 0], ["Mn", "2b", 0, 0.9973, 0.5], ["Ga", "4c", 0.2498, 0.0369, 0.6825], ["O", "4c", 0.0076, 0.2517, 0.2631], ["O", "4c", 0.0076, 0.7443, 0.258], ["O", "4c", 0.1441, 0.9514, 0.6841], ["O", "4c", 0.1464, 0.4844, 0.076], ["O", "4c", 0.2398, 0.3871, 0.6173]], "relaxed_in": "r²SCAN+U (U = 1.7 eV on Mn)", "starting_structure": "a calculated one from the Materials Project"}, "values": {"spontaneous_polarisation_μC_per_cm2": 36.6, "switching_barrier_upper_bound_meV_per_atom": 62.1, "polar_well_depth_upper_bound_meV_per_atom": null, "ideal_switching_field_upper_bound_MV_per_cm": null, "its_components_along_the_axes_μC_per_cm2": {"b": 36.6}, "quanta_between_branches_μC_per_cm2": {"b": 37.1}, "shifts_along_the_polarisation_Å": {"Sr": 0.19, "Ca": 0.24, "Mn1": 0.18, "Mn2": 0.18, "Ga": 0.39, "O1": 0.18, "O2": 0.18, "O3": -0.07, "O4": 0.11, "O5": -0.41}, "reference_band_gap_eV": 1.5, "reference_energy_above_the_crystal_meV_per_atom": null, "reference_structure": {"space_group": "C2/m", "cell": {"a": 16.905, "b": 5.212, "c": 5.505, "beta": 108.8}, "sites": [["Sr", "4i", 0.1142, 0, 0.5976], ["Ca", "4i", 0.3922, 0, 0.8687], ["Mn", "2a", 0, 0, 0], ["Mn", "2d", 0, 0.5, 0.5], ["Ga", "4i", 0.2497, 0, 0.1823], ["O", "4i", 0.1424, 0, 0.1765], ["O", "4i", 0.2583, 0, 0.8604], ["O", "4i", 0.3528, 0, 0.4185], ["O", "8j", 0.0064, 0.2541, 0.7594]]}}, "ground_state": {"method": "r²SCAN+U", "program": "dft", "energy_above_hull_meV_per_atom": 1, "magnetic_order": "ferrimagnetic"}, "notes_on_the_results": {"notes": ["Relaxed with its symmetry held, the reference came out 62.1 meV per atom above the crystal. It is given with its own axes, origin and order of sites.", "The ideal field, which is too unsure to be given as a value, came out as 33.2 MV/cm, from the path's steepest slope of the energy against the polarisation, with the whole crystal turning over at once. Real crystals switch at far lower fields, by moving the walls between domains, if they don't break down first.", "The path has a gap at every point that was calculated.", "Another reference, in space group I4/mmm, lies 180 meV per atom above the crystal. Its unrelaxed path's barrier is 180 meV per atom. It gives the same polarisation.", "With a U this crystal's electrons have several states, which weren't searched again in the reference. That could therefore lie lower, so its energy, the well's depth and the field aren't given as values. Where a reference slides back into the crystal, it is relaxed again from a symmetric filling of the orbitals, which can leave it tens of meV per atom too high.", "The remaining notes are on the crystal's structure and ground state.", "Its opposed Mn moments are equal, as in an antiferromagnet, and it counts as ferrimagnetic only because no symmetry relates their sites.", "Against the structure on which the magnetic orders were first compared, the lowest one's relaxation strains the crystal by up to 2.4% and shifts atoms by up to 0.05 Å."]}, "run_times": {"this_property": ["r²SCAN+U relaxation, 2 runs (18 atoms, 36 k-points, spin-polarised, 7 steps): 18 to 19 s each on 16 vCPUs (AMD EPYC).", "r²SCAN+U single point, 2 runs (18 atoms, 200 k-points, spin-polarised): 19 to 29 s each on 16 vCPUs (AMD EPYC).", "r²SCAN+U single point with band energies, 5 runs (18 atoms, 200 k-points, spin-polarised): from 19 s (bands at 11 k-points) to 38 s (bands at 46 k-points) on 16 vCPUs, summing to 2.5 min.", "r²SCAN+U single point with Berry-phase polarisation, 12 runs (18 atoms, 5×5×5 k-mesh, spin-polarised): 15 to 27 s each on 16 vCPUs (AMD EPYC), summing to 4.2 min.", "Together these used 2.2 vCPU-hours."]}}